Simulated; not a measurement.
{"formula": "Cs2LiLuCl6", "space_group": "Fm-3m", "property": "relaxed structure and formation energy", "method": {"name": "r²SCAN+rVV10", "program": "dft", "known_error": "On compounds with a large volume per atom in our tests, it missed measured formation enthalpies by 0.06 eV per atom and volumes by 1.7% on average. Its competing phases and elements may have used one too. Put on one zero, their energies agreed within 0.13 meV per atom in nine of ten, but about one magnetic run in fifty ended in another state."}, "notes": ["A learned potential took the relaxation's first steps, and DFT finished it. No distortion of lower symmetry was looked for, except any that an order of spins or orbitals brings, so the crystal may be unstable against one.", "The hull is built from a list of measured and predicted phases of these elements, in the same method. Most of those were relaxed by a learned potential and then loosely by DFT, which in a few left the potential's cell as it was.", "The formation energy is relative to bcc Cs, bcc Li, hcp Lu (ferromagnetic in r²SCAN+rVV10, unlike the real metal; the moments lower that metal by about 25 meV per Lu atom) and Cl₂ molecules.", "Our list of phases has no other structure of this formula, so none was compared.", "The gap of a halide in r²SCAN+rVV10 is typically 25 to 35% too narrow, by our tests."], "values": {"formation_energy_eV_per_atom": -2.515, "energy_above_hull_meV_per_atom": 0, "cohesive_energy_eV_per_atom": 4.08, "band_gap_eV": 5.78, "gap_is_direct": true, "least_direct_gap_eV": 5.78, "density_g_per_cm3": 4.01, "volume_Å3_per_atom": 27.36, "magnetic_order": "none", "dimensions_of_bonding": 3, "is_polar": false, "nearest_neighbours_Å": {"Lu–Cl": 2.57, "Li–Cl": 2.58, "Cs–Cl": 3.64}, "neighbours": {"Cs": "12 Cl at 3.64 Å [CsCl₁₂ cuboctahedron]", "Li": "6 Cl at 2.58 Å [LiCl₆ octahedron]", "Lu": "6 Cl at 2.57 Å [LuCl₆ octahedron]", "Cl": "1 Lu at 2.57 Å, 1 Li at 2.58 Å and 4 Cs at 3.64 Å"}, "lowest_mixture_of_other_formulas": [{"formula": "Cs2LuCl5", "space_group": "Pnma", "share_of_atoms": 0.8, "formation_energy_eV_per_atom": -2.579, "structure_is_by_analogy": true}, {"formula": "LiCl", "space_group": "Fm-3m", "share_of_atoms": 0.2, "formation_energy_eV_per_atom": -2.126, "structure_is_from": "the Materials Project"}], "energy_above_that_mixture_meV_per_atom": -27}, "structure": {"cell": {"a": 10.306}, "sites": [["Cs", "8c", 0.25, 0.25, 0.25], ["Li", "4a", 0, 0, 0], ["Lu", "4b", 0.5, 0.5, 0.5], ["Cl", "24e", 0.2502, 0, 0]], "relaxed_in": "r²SCAN+rVV10", "before_relaxation": {"source": "a calculated one from the Materials Project", "space_group": "Fm-3m", "cell": {"a": 10.542}, "sites": [["Cs", "8c", 0.25, 0.25, 0.25], ["Li", "4a", 0, 0, 0], ["Lu", "4b", 0.5, 0.5, 0.5], ["Cl", "24e", 0.2538, 0, 0]]}}, "notes_on_the_results": {"notes": ["Through its 6 Cl, Li shares corners with 6 Lu. Through its 6 Cl, Lu shares corners with 6 Li. That count leaves out Cs.", "The relaxed crystal is itself among the listed phases, one from the Materials Project, and the Materials Project or the COD lists a sample in its space group.", "No moments survive from a start with parallel spins.", "The band gap is direct, at Γ."]}, "run_times": {"relaxation_and_ground_state": ["r²SCAN+rVV10 single point, 2 runs (10 atoms): 8 s (5×5×5 k-mesh) and 10 s (3×3×3 k-mesh, spin-polarised) on 4 vCPUs (AMD EPYC).", "r²SCAN+rVV10 relaxation (10 atoms, 3×3×3 k-mesh, 5 steps): 13 s on 4 vCPUs (AMD EPYC).", "r²SCAN+rVV10 single point with band energies, 2 runs (10 atoms, 4×4×4 k-mesh): 10 s (bands at 20 k-points) and 11 s (bands at 2 k-points) on 4 vCPUs (AMD EPYC).", "Together these used 3.5 vCPU-minutes."]}}